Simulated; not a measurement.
{"formula": "Sc2Te3", "space_group": "P-31c", "property": "Bader charges", "method": {"name": "r²SCAN+rVV10, with Bader's analysis of the density", "program": "our DFT code", "known_error": "In our tests on over 100 crystals, our DFT code's and VASP's mean charges of an element differed by 0.01 e in the median, and by about 0.3 e at most, in perchlorates, where our DFT code's match a calculation with all the electrons."}, "notes": ["A Bader charge is not an oxidation state: in a salt it's usually smaller, and in an alloy it also counts how the atoms share the space.", "Our own script averages the atoms' charges, and gives any maximum of the density on a bond between two like atoms of a non-metal or metalloid to those atoms.", "The values leave out spin–orbit coupling.", "The remaining notes are on the crystal's structure and ground state.", "The ground state's band edges weren't searched for again with spin–orbit coupling, so its gap with that may be too wide. The ground state's two gaps alone don't show whether spin–orbit coupling has inverted the bands.", "With spin–orbit coupling a gap in r²SCAN+rVV10 is usually too narrow, unless the bands are inverted, so it needn't be nearer the real one than the gap without."], "caution": "The crystal's structure or ground state is in some doubt; see the notes after the results.", "structure": {"cell": {"a": 7.139, "c": 13.571}, "sites": [["Sc", "2b", 0, 0, 0], ["Sc", "2c", "1/3", "2/3", 0.25], ["Sc", "4f", "1/3", "2/3", 0.5077], ["Te", "12i", 0.0058, 0.3346, 0.1251]], "relaxed_in": "r²SCAN+rVV10", "starting_structure": "a calculated one from the Open Quantum Materials Database"}, "values": {"mean_charges_e": {"Sc": 1.69, "Te": -1.12}, "mean_basin_volumes_Å3": {"Sc": 11.7, "Te": 42.1}}, "ground_state": {"method": "r²SCAN+rVV10", "program": "our DFT code", "energy_above_hull_meV_per_atom": 0, "magnetic_order": "none"}, "notes_on_the_results": {"notes": ["The remaining notes are on the crystal's structure and ground state.", "In r²SCAN+rVV10, a gap as narrow as this crystal's is often half the real one, or less."]}, "run_times": {"this_property": ["Our DFT code, r²SCAN+rVV10 single point with Bader charges (20 atoms, 75 k-points): 16 s on 16 vCPUs (AMD EPYC)."]}}